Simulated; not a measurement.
{"what": "The passage of one Fe atom through graphene with a 21.8° tilt boundary of pentagons and heptagons.", "series": ["Metals through graphene with a 21.8° tilt boundary of pentagons and heptagons (the metal changes)", "Fe through openings in graphene (the opening changes)"], "method": "Plane-wave PAW DFT in our DFT code, with a smooth cutoff about 510 eV, Gaussian smearing of 0.05 eV, a dipole correction and a search for lower electronic states at each minimum and top. Structures, and every value that names no other method, are from r²SCAN+rVV10 on a shifted 2×2 k-mesh, at its own lattice constant. The values of HSE06+rVV10, rev-vdW-DF2, RPBE are single points at those structures, and not their own minima or saddles. HSE06's rVV10 has our DFT code's own fitted damping. RPBE has no dispersion. Each value under energies includes the change that r²SCAN+rVV10 gave on a shifted 4×4 k-mesh. The periodic cell is neutral, with one guest, and the sheet free-standing, with no substrate, metal film or field. Energies are static, with no zero-point or thermal terms, and with collinear spin and no spin–orbit coupling.", "search": "The learned potential PET-MAD-S 1.6 proposed the structures: it dropped the atom on up to ten spots of each face (or of one, where they're alike) and put it at 16 random places in the sheet, all within 2.3 Å of the defect's middle, and relaxed 9 ways through, of which 1 had its minima relaxed in DFT. The minima and tops given here were then relaxed in r²SCAN+rVV10, with every atom free and the cell fixed, the tops by a climbing elastic band. The atom was also dropped into the widest channel in r²SCAN+rVV10 itself. The path is the lowest over all those hops, which may be joined through copies by symmetry. Hops that looked far lower than the highest weren't climbed. No path was tried on which the atom stays behind in place of one of the sheet's, so a lower route may exist. The landings and the path were chosen on the coarser k-mesh. In choosing the deepest minimum, one more within 0.15 eV of the lowest was also compared on the finer one.", "lab_check": "The barriers are unchecked, as we found no measured one for a metal's passage through a known opening. Against related measurements, mostly on supported sheets or bulk crystals, r²SCAN+rVV10 missed two of our marks. Taking a top under the free atom's energy plus 0.3 eV as passable, it gave 4 of 5 reported outcomes (3 of them inferred with DFT's help), but not the only one that was blocked, Au at bilayer silica. For K on graphene it gave a binding 46% (0.46 eV) stronger, and a height just over 7% lower, than those on graphite, against marks of 25% and 7%. It met our marks on 6 bond lengths in graphene's holes (1.2% off on average; 4 are EXAFS fits of N-doped carbon powders) and on adatoms' sites and magnetism (5 of 6 right, but not Co's site).", "known_errors": "The search can miss a lower path or minimum. A second one, with other random starts and twice the effort, moved 5 of 58 random cases' barriers by over 0.1 eV: one down by 0.4 eV (53%), and four up by 8 to 14%. Another learned potential led DFT to a barrier over 0.1 eV lower in 2 of 27 (by 4 to 5%), and to such a deeper minimum in 1 of 28 (by 7% of its binding). Cells about twice as large moved 10 barriers by 0.05 eV on average (1.5% of their mean, but 45% of the smallest), and their binding energies by up to 7%, though the cases that depend most on the k-mesh weren't among them. In 4 cases VASP, on the same structures, differed by up to 0.02 eV in the barrier (at most 8%) and up to 0.13 eV in the binding energy (29% of that one).", "definitions": "A minimum counts if the guest has pulled none of the sheet's atoms from its place and lies within 3.1 Å of the defect's axis, or else only where no other was found. A landing is the lowest such one that an atom dropped from that side relaxed into, which can lie within the sheet, or at which the proposed paths stopped at over 0.5 Å from the middle on that side, if the way from there has the same top. A barrier is the path's top over that landing, so it leaves out the energy to get away again afterwards. The binding energy is the free atom's and the empty sheet's, less that of the deepest minimum that counts, which needn't lie on the path. A height is over the sheet's middle plane, as that lies about the atom. The solid metal is bcc Fe.", "empty_sheet": {"cell": "C96", "unstrained_lattice_constant_A": 2.455, "faces_are_alike": true, "widest_straight_channel_radius_to_the_nuclei_A": 1.54, "buckling_A": 0.11, "cell_moment_muB": {"r²SCAN+rVV10": 0.0, "HSE06+rVV10": 0.0, "rev-vdW-DF2": 0.0, "RPBE": 0.0}, "work_function_of_the_upper_face_eV": 4.41, "about": "The cell holds two opposed boundaries, 9.7 Å apart, and its sides were relaxed before the guest came."}, "free_atom_moment_muB": {"r²SCAN+rVV10": 4.0, "HSE06+rVV10": 4.0, "rev-vdW-DF2": 4.0, "RPBE": 4.0}, "energies": {"barrier_from_above_eV": {"r²SCAN+rVV10": 4.12, "HSE06+rVV10": 4.8, "rev-vdW-DF2": 3.77, "RPBE": 3.73}, "binding_energy_eV": {"r²SCAN+rVV10": 1.16, "HSE06+rVV10": 0.64, "rev-vdW-DF2": 1.25, "RPBE": 0.61}, "top_over_the_free_atom_eV": {"r²SCAN+rVV10": 2.96, "HSE06+rVV10": 4.16, "rev-vdW-DF2": 2.52, "RPBE": 3.13}, "deepest_minimum_over_the_solid_metal_eV": {"r²SCAN+rVV10": 3.73}, "top_over_the_solid_metal_eV": {"r²SCAN+rVV10": 7.85}, "deepest_minimum_over_an_adatom_on_the_perfect_sheet_eV": {"r²SCAN+rVV10": -0.5, "HSE06+rVV10": -0.5, "rev-vdW-DF2": -0.71, "RPBE": -0.63}, "top_over_an_adatom_on_the_perfect_sheet_eV": {"r²SCAN+rVV10": 3.63, "HSE06+rVV10": 4.3, "rev-vdW-DF2": 3.06, "RPBE": 3.1}}, "agreement": {"barrier_from_above": "The 4 functionals span 1.07 eV (26% of r²SCAN+rVV10's value), and agree on the sign.", "binding_energy": "The 4 functionals span 0.64 eV (55% of r²SCAN+rVV10's value), and agree on the sign.", "top_over_the_free_atom": "The 4 functionals span 1.64 eV (55% of r²SCAN+rVV10's value), and agree on the sign."}, "rates": {"about": "log₁₀ of the passages a second of an atom at the upper landing, by Arrhenius's law with an assumed, and not calculated, attempt frequency of 10¹³ per second. It leaves out getting away on the far side, and the atom's leaving by easier ways.", "at_100_C": {"r²SCAN+rVV10": -42.6, "HSE06+rVV10": -51.8, "rev-vdW-DF2": -37.9, "RPBE": -37.4, "spread_in_decades": 14.5}, "at_400_C": {"r²SCAN+rVV10": -17.8, "HSE06+rVV10": -22.9, "rev-vdW-DF2": -15.2, "RPBE": -14.9, "spread_in_decades": 8.0}}, "landing_from_above": {"height_A": 1.4, "nearest_neighbours_A": {"C": [2.11, 2.15, 2.15, 2.21, 2.21, 2.26, 2.26]}, "guest_hirshfeld_moment_muB": 2.67, "guest_bader_charge_e": 0.88, "largest_move_of_a_sheet_atom_A": 0.31, "cell_moment_muB": {"r²SCAN+rVV10": 2.0, "HSE06+rVV10": 2.0, "rev-vdW-DF2": 2.0, "RPBE": 2.0}, "work_function_of_the_upper_face_eV": 3.85}, "top_of_the_path": {"height_A": -0.19, "nearest_neighbours_A": {"C": [1.7, 1.72, 1.94, 2.0, 2.0, 2.06, 2.18]}, "guest_hirshfeld_moment_muB": 2.17, "guest_bader_charge_e": 0.94, "sheet_bonds_opened": ["C–C from 1.49 to 2.59 Å"], "largest_move_of_a_sheet_atom_A": 1.65, "cell_moment_muB": {"r²SCAN+rVV10": 2.04, "HSE06+rVV10": 2.07, "rev-vdW-DF2": 2.0, "RPBE": 2.0}, "work_function_of_the_upper_face_eV": 4.28, "energy_of_bending_the_sheet_alone_eV": 6.0}, "path": {"about": "From above to below, in r²SCAN+rVV10, without the finer mesh. Energies count from the landing from above, and the images' include the smearing's entropy.", "steps": [{"minimum_eV": 0.0, "height_A": 1.4, "nearest_neighbours_A": {"C": [2.11, 2.15, 2.15, 2.21, 2.21, 2.26, 2.26]}}, {"hop": "climbed", "top_eV": 4.15, "images_height_A": [1.4, 1.36, 1.2, -0.19, -1.51, -1.43, -1.4], "images_eV": [0.0, 0.08, 1.04, 4.15, 0.44, 0.03, 0.0], "images_cell_moment_muB": [2.0, 2.0, 2.0, 2.0, 2.0, 2.0, 2.0]}, {"minimum_eV": 0.0, "height_A": -1.4, "nearest_neighbours_A": {"C": [2.11, 2.15, 2.15, 2.21, 2.21, 2.26, 2.26]}}], "crosses_this_far_from_the_axis_A": 0.4}, "structures": {"about": "Cartesian positions in Å, from r²SCAN+rVV10, of the guest and of 24 of the sheet's atoms about its way.", "cell": [[13.051, 0.0, 0.0], [0.0, 19.346, 0.0], [0.0, 0.0, 14.0]], "empty": ["C -2.78 1.10 0.05", "C -1.43 0.72 0.05", "C 0.95 1.38 0.04", "C -0.44 1.71 0.04", "C 1.84 2.52 0.03", "C 1.38 3.87 0.01", "C -0.92 3.08 0.02", "C 3.74 -1.10 0.05", "C 3.26 2.38 0.04", "C 3.26 -2.38 0.04", "C -2.31 -3.41 0.02", "C 2.89 0.00 0.06", "C 1.50 0.00 0.05", "C 3.74 1.10 0.05", "C 1.84 -2.52 0.03", "C -0.44 -1.71 0.04", "C 0.95 -1.38 0.04", "C -0.92 -3.08 0.02", "C 0.00 -4.16 0.01", "C 1.38 -3.87 0.01", "C -1.43 -0.72 0.05", "C -3.64 0.00 0.06", "C -2.78 -1.10 0.05", "C -3.27 -2.38 0.04"], "landing_from_above": ["Fe -0.06 0.00 1.22", "C -2.81 1.11 -0.21", "C -1.45 0.72 -0.26", "C 0.96 1.39 -0.17", "C -0.45 1.72 -0.19", "C 1.86 2.54 -0.08", "C 1.39 3.87 -0.04", "C -0.92 3.10 -0.09", "C 3.75 -1.10 -0.11", "C 3.26 2.38 -0.08", "C 3.26 -2.38 -0.08", "C -2.32 -3.42 -0.07", "C 2.91 0.00 -0.13", "C 1.52 0.00 -0.18", "C 3.75 1.10 -0.11", "C 1.86 -2.54 -0.09", "C -0.45 -1.72 -0.19", "C 0.96 -1.39 -0.17", "C -0.92 -3.10 -0.09", "C 0.00 -4.17 -0.03", "C 1.39 -3.87 -0.04", "C -1.45 -0.72 -0.26", "C -3.65 0.00 -0.21", "C -2.81 -1.11 -0.21", "C -3.28 -2.38 -0.12"], "top_of_the_path": ["Fe 0.30 -0.20 -1.02", "C -2.78 1.11 -0.58", "C -1.44 0.76 -0.81", "C 1.07 1.71 -1.05", "C -0.43 1.85 -0.83", "C 1.94 2.74 -0.63", "C 1.43 4.00 -0.27", "C -0.90 3.16 -0.46", "C 3.73 -1.08 -0.90", "C 3.34 2.48 -0.56", "C 3.24 -2.40 -0.71", "C -2.40 -3.49 -0.14", "C 3.02 0.16 -1.16", "C 1.76 0.52 -1.50", "C 3.85 1.21 -0.78", "C 1.83 -2.74 -0.72", "C -0.56 -1.98 -0.69", "C 0.83 -1.84 -0.96", "C -1.02 -3.25 -0.33", "C -0.04 -4.28 -0.19", "C 1.36 -4.02 -0.32", "C -1.51 -0.85 -0.74", "C -3.64 -0.01 -0.46", "C -2.84 -1.15 -0.51", "C -3.32 -2.41 -0.25"]}, "run_times": ["relaxation with r²SCAN+rVV10 in our DFT code (2 atoms): 4 s on 8 vCPUs (AMD EPYC).", "starting structures, relaxed by the learned potential PET-MAD-S 1.6 (96 atoms): 95 s on 4 vCPUs (AMD EPYC).", "relaxation with r²SCAN+rVV10 in our DFT code (96 atoms): 37 s on 16 vCPUs (AMD EPYC).", "r²SCAN+rVV10 relaxations in our DFT code, with searches for lower electronic states, 7 runs (96 to 97 atoms): 43 to 1,247 s each on 16 vCPUs (AMD EPYC).", "a search for resting places and paths, by the learned potential PET-MAD-S 1.6 (97 atoms): 1,467 s on 8 vCPUs (AMD EPYC).", "r²SCAN+rVV10 climbing elastic band in our DFT code, with a search for lower electronic states at its top (97 atoms): 2,192 s on 16 vCPUs (AMD EPYC).", "single points in our DFT code, with searches for lower electronic states, by r²SCAN+rVV10, rev-vdW-DF2, RPBE, 5 runs (1 to 97 atoms): 347 to 2,985 s each on 16 vCPUs (AMD EPYC, AMD EPYC 9755).", "HSE06+rVV10 single point in our DFT code, started from r²SCAN+rVV10's, with searches for lower electronic states, 4 runs (1 to 97 atoms): 26 to 36 s each on one H200.", "single points in our DFT code, with searches for lower electronic states, by r²SCAN+rVV10 (96 atoms): 172 s on 16 vCPUs (AMD EPYC).", "r²SCAN+rVV10 relaxation of the solid metal in our DFT code (1 atoms): 9 s on 8 vCPUs (AMD EPYC)."]}